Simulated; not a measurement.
{"formula": "C11H16Cl2N2OPd", "space_group": "C2", "property": "refractive index and optical absorption", "method": {"name": "r²SCAN+rVV10 by independent particles, moved to HSE06's gap, without excitons, local fields, phonons or spin–orbit coupling", "program": "dft", "known_error": "In our tests on three crystals of molecules or rare-gas atoms the refractive index was 6 to 9% too high, partly because their relaxed cells are denser than the measured ones."}, "notes": ["If this gap lies between the filled and the empty d levels of Pd, excitations within that shell can absorb light far below it.", "The onsets rest on HSE06's gap, which is too narrow in such crystals, and leave out excitons, which lower a real edge and so take back much of that error, or reverse it. In our two tests, that gap lay 0.3 and 0.4 eV above the measured edge of absorption.", "Coordinates of k are in the reciprocal axes of the conventional cell.", "The remaining notes are on the crystal's structure and ground state.", "In a crystal of molecules, the gap in r²SCAN+rVV10 was typically 35 to 45% narrower than by G₀W₀ in our tests."], "values": {"refractive_index_at_long_wavelengths": 1.74, "electronic_permittivity": 3.02, "refractive_index_at_589_nm": 1.77, "refractive_index_at_589_nm_by_polarisation": {"at 4° from a": 1.64, "along b": 1.82, "nearly perpendicular to the ab plane": 1.84}, "birefringence_at_long_wavelengths": 0.185, "birefringence_at_589_nm": 0.206, "abbe_number": 31, "onset_of_direct_absorption_at_1_per_μm_eV": 4.43, "onset_above_band_gap_eV": 0.45, "onset_of_direct_absorption_at_10_per_μm_eV": 5.01, "direct_absorption_at_589_nm_per_μm": 0, "efficiency_of_an_ideal_solar_cell_0.5_μm_thick_by_direct_absorption_percent": 0.0}, "structure": {"cell": {"a": 7.956, "b": 18.548, "c": 8.896, "beta": 100.46}, "sites": [["N", "4c", 0.1775, 0, 0.3365], ["N", "4c", 0.2368, 0.1407, 0.3858], ["H", "4c", -0.0186, 0.0501, 0.1765], ["H", "4c", 0.0424, 0.3427, 0.3759], ["H", "4c", 0.022, 0.339, 0.8235], ["H", "4c", 0.0127, 0.8837, 0.1776], ["H", "4c", 0.0583, 0.5307, 0.8417], ["H", "4c", 0.063, 0.4657, 0.6164], ["H", "4c", 0.0761, 0.9672, 0.3455], ["H", "4c", 0.0942, 0.2723, 0.7085], ["H", "4c", 0.1073, 0.7976, 0.1698], ["H", "4c", 0.1221, 0.4478, 0.9363], ["H", "4c", 0.1389, 0.8112, 0.6507], ["H", "4c", 0.1616, 0.8698, 0.0573], ["H", "4c", 0.1739, 0.7182, 0.4546], ["H", "4c", 0.1797, 0.153, 0.0039], ["H", "4c", 0.2116, 0.7773, 0.9274], ["H", "4c", 0.2409, 0.8642, 0.4068], ["Pd", "4c", 0.2261, 0.0591, 0.5332], ["C", "4c", 0.0648, 0.3297, 0.7149], ["C", "4c", 0.1212, 0.0481, 0.2021], ["C", "4c", 0.1311, 0.8556, 0.1684], ["C", "4c", 0.1544, 0.4877, 0.8564], ["C", "4c", 0.1771, 0.4557, 0.7022], ["C", "4c", 0.1853, 0.7578, 0.6857], ["C", "4c", 0.1938, 0.1225, 0.2373], ["C", "4c", 0.2049, 0.7074, 0.576], ["C", "4c", 0.2108, 0.1705, 0.1219], ["C", "4c", 0.2214, 0.3752, 0.7039], ["C", "4c", 0.2272, 0.7391, 0.8391], ["O", "4c", 0.1798, 0.0157, 0.0798], ["Cl", "4c", 0.2171, 0.956, 0.6779], ["Cl", "4c", 0.212, 0.6303, 0.2513]], "relaxed_in": "r²SCAN+rVV10", "starting_structure": "a measured one from the Crystallography Open Database"}, "ground_state": {"method": "r²SCAN+rVV10", "program": "dft", "energy_above_hull_meV_per_atom": 193, "magnetic_order": "none"}, "notes_on_the_results": {"notes": ["Every transition is moved up by 1.47 eV, which makes the least direct gap 3.99 eV, as in HSE06. That is also its band gap, to within 0.02 eV.", "The transition across r²SCAN+rVV10's least direct gap, at the zone-boundary point k = (0, 1, 0.5), is forbidden or nearly so: its Kane energy 2|p|²/m is under 0.01 eV. The first transition at that point whose mean Kane energy is 1 eV or more lies 2.10 eV higher.", "Direct absorption that is under 1 per μm, but can still matter in a thick piece, begins at the least direct gap of 3.99 eV.", "The polarisations' onsets lie close together: their spread, from where one reaches 1 per μm to where all do, is 0.07 eV.", "Up to 11 eV, the mean ε₂, smoothed by 0.1 eV, has peaks of 0.36 at 4.6 eV, 1.6 at 5.2 eV and 4.2 at 6.3 eV.", "The remaining notes are on the crystal's structure and ground state.", "Its volume ends 6% smaller than in the measured structure from which it began. The calculation leaves out thermal and zero-point expansion."]}, "run_times": {"this_property": ["HSE06 single point with band energies (66 atoms, 20 k-points, bands at 4 k-points): 86 s on 32 vCPUs (Intel Xeon).", "r²SCAN+rVV10 single point with independent-particle optics (66 atoms, 36 k-points, 276 bands, k·p interpolation between the k-points): 2.3 min on 16 vCPUs (Intel Xeon).", "r²SCAN+rVV10 single point with independent-particle optics (66 atoms, 36 k-points, 1 k-point for the optics, 102 empty bands): 34 s on 16 vCPUs (AMD EPYC).", "Together these used 92 vCPU-minutes."]}}